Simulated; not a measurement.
{"formula": "Ba2CePaO6", "space_group": "Fm-3m", "property": "magnetic ground state among collinear orders", "method": {"name": "r²SCAN", "program": "dft", "known_error": "On compounds of Ce, Yb and the actinides in our tests, it told rightly whether a magnet has a net moment or is an antiferromagnet in 29 of 41, and gave moments to 30 of 43 that have no magnetic order. Its competing phases and elements may have used any of our builds. Put on one zero, their energies agreed within 0.13 meV per atom in nine of ten, but about one magnetic run in fifty ended in another state."}, "notes": ["The moments are spins alone, and a site's is that within a sphere whose radius is about 0.4 of its atom's shortest bond.", "The values with spin–orbit coupling rest on a further run, with no atom moved and the spins started along c. All the others leave it out. A small change in Ce's spin doesn't show that the coupling matters little.", "Few compounds of Pa have been made, so a missing competing phase is likelier than usual.", "r²SCAN leaves the 4f electron of trivalent Ce at the Fermi level, which can make an insulator a metal. A partly filled 4f shell has several states in r²SCAN, and a calculation can end in one that is up to 0.1 eV per atom above the lowest.", "Beside the open 4f shell of trivalent Ce, Eu or Yb, the gap in r²SCAN usually opens at the 4f levels, and was 4 to 8 times too narrow in our tests on five oxides.", "The moment on Ce is the spin alone, without the orbital moment, which opposes the spin and is usually larger."], "caution": "Some of these results are doubtful; see the notes after them.", "structure": {"cell": {"a": 8.985}, "sites": [["Ba", "8c", 0.25, 0.25, 0.25], ["Ce", "4a", 0, 0, 0], ["Pa", "4b", 0.5, 0.5, 0.5], ["O", "24e", 0.2588, 0, 0]], "relaxed_in": "r²SCAN", "starting_structure": "a calculated one from the Materials Project"}, "values": {"magnetic_order": "ferromagnetic", "kind_of_order_is_decided_in_this_method": false, "net_moment_μB_per_formula_unit": 1.0, "magnetisation_T": 0.064, "site_moments_μB": {"Ce": 0.88}, "with_spin_orbit": {"sizes_of_spin_moments_μB": {"Ce": 0.87}, "net_spin_moment_μB_per_formula_unit": 0.99}, "without_it_on_the_same_k_points": {"sizes_of_spin_moments_μB": {"Ce": 0.88}, "net_spin_moment_μB_per_formula_unit": 1.0}, "list_of_orders": [{"order": "parallel spins", "energy_meV_per_magnetic_atom": 0}, {"order": "spins opposed in 2/3 of the Ce–Ce pairs at 6.35 Å", "energy_meV_per_magnetic_atom": 0.0}, {"order": "spins opposed in half of the Ce–Ce pairs at 6.35 Å", "energy_meV_per_magnetic_atom": 0.1}, {"order": "no moments", "energy_meV_per_magnetic_atom": 531}]}, "ground_state": {"method": "r²SCAN", "program": "dft", "energy_above_hull_meV_per_atom": 70}, "notes_on_the_results": {"notes": ["By their coarse meshes of k-points, the list's energies can be several meV off.", "The lowest orders that were compared lie within 1 meV per magnetic atom of each other, so in this method the crystal would order only below about 10 K, if at all, unless other pairs of spins couple more strongly.", "The crystal lies 70 meV per atom above another structure of this formula, one built by analogy with a form of Ba₂LaTaO₆, in space group P2_1/c.", "The magnetic order is undecided, since the lowest states are too close to rank with confidence. One of them has opposed spins and no net moment, and the values are for another.", "This is the lowest state found from four collinear starts. The list's distances and energies, per Ce, are from rougher runs with fewer k-points, on the structure relaxed from parallel spins. With the full k-points, and relaxed only where that promised a gain, the best other state lies within 0.1 meV per Ce of it."]}}